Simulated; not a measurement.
{"formula": "RbCrP2O7", "space_group": "P2_1/c", "property": "altermagnetism and spin splitting", "method": {"name": "r²SCAN+U (U = 1 eV on Cr)", "program": "dft", "known_error": "Its classing of a given order agreed with a second analysis for all 137 antiferromagnets in our tests, so it is as sure as the calculated order and structure."}, "notes": ["These values belong to the calculated collinear order, which may well not be the real one, and another order would have others.", "The remaining notes are on the crystal's structure and ground state.", "In our tests on oxides, the gap in r²SCAN with a U missed measured ones by 0.5 eV on average, and was about as often too wide as too narrow.", "r²SCAN+U can choose the wrong magnetic order, or give one to a crystal that really has none."], "values": {"is_altermagnet": false, "largest_spin_moment_within_a_sphere_μB": 2.41, "best_other_order_less_best_altermagnet_meV_per_magnetic_atom": -1.0}, "structure": {"cell": {"a": 7.485, "b": 9.921, "c": 8.255, "beta": 106}, "sites": [["Rb", "4e", 0.185, 0.1864, 0.0506], ["Cr", "4e", 0.2373, 0.6005, 0.2608], ["P", "4e", 0.1309, 0.5964, 0.8327], ["P", "4e", 0.4339, 0.6328, 0.6887], ["O", "4e", 0.009, 0.5014, 0.2747], ["O", "4e", 0.0866, 0.7372, 0.758], ["O", "4e", 0.1454, 0.5898, 0.0166], ["O", "4e", 0.3189, 0.6037, 0.5111], ["O", "4e", 0.3299, 0.5537, 0.8089], ["O", "4e", 0.3706, 0.0757, 0.7663], ["O", "4e", 0.4439, 0.7188, 0.2402]], "relaxed_in": "r²SCAN+U (U = 1 eV on Cr)", "starting_structure": "a measured one from the Crystallography Open Database"}, "ground_state": {"method": "r²SCAN+U", "program": "dft", "energy_above_hull_meV_per_atom": 0, "magnetic_order": "antiferromagnetic"}, "notes_on_the_results": {"notes": ["In the calculated order, spins are opposed in all of the Cr–Cr pairs at 5.08 Å and in all at 5.15 Å. The real crystal's pattern can be another.", "It isn't an altermagnet, since an inversion takes one spin's atoms to the other's, which makes the two spins' bands the same at every k-point. Of the orders that were searched, the best altermagnet lies 1 meV per Cr higher. That compares the best order of each sort on the structure and k-points of the search's rougher runs, and so leaves out what each gains by relaxing."]}}